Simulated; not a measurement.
{"series": "The ions of HfClₙ(NEt2), in the gas", "what_changes": "the number of Cl ligands, n", "about": "These values are gathered from the members' own records, and the series may have further members that aren't given here. A pair of members is compared in the methods that have both. The methods disagree on it if two put it in opposite orders, each by more than any stated margin, and it's otherwise too close to tell if one is within that margin. Signs are counted likewise. A percentage is null where the mean size is within the margin. Agreement between methods doesn't show that they're right.", "quantities": [{"quantity": "the vertical ionisation energy, in eV", "methods_and_checks": ["Single points in PySCF, in a triple-zeta basis with diffuse functions (quadruple zeta for CCSD(T)), on ωB97X-D3(BJ) structures, with a shared spin–orbit shift and, unless the value is vertical, zero-point energy. A member may never have been made. The check that follows covers only the members that are marked as within it. On 24 measured vertical ionisation energies of transition metals' compounds (d⁰ and d¹⁰ halides and oxides, metallocenes and two carbonyls), ωB97M-V is off by a mean of 0.22 eV (2.3%), which passes the limit of 5% that was set beforehand, as do its trends."], "members": [{"member": "Hf(NEt2)", "note": "In the reference determinant of CCSD(T), Hf(NEt2)⁺ at the neutral's structure is a mixture of spins (⟨S²⟩ is 0.47, against 0.00 for a pure singlet), which makes CCSD(T) and B2GP-PLYP-D3(BJ) less sure.", "ωB97M-V": 5.91, "PBE0-D3(BJ)": 5.88, "r²SCAN-D4": 5.85, "B2GP-PLYP-D3(BJ)": 5.86, "CCSD(T)": 5.91}, {"member": "HfCl2(NEt2)", "ωB97M-V": 6.9, "PBE0-D3(BJ)": 6.9, "r²SCAN-D4": 6.95, "B2GP-PLYP-D3(BJ)": 6.83}, {"member": "HfCl3(NEt2)", "ωB97M-V": 8.96, "PBE0-D3(BJ)": 8.77, "r²SCAN-D4": 8.64, "B2GP-PLYP-D3(BJ)": 8.99}], "agreement": {"margin": 0.05, "all methods": {"on_each_member's_sign": {"agree": 3, "disagree": 0}, "on_each_pair's_order": {"agree": 3, "disagree": 0}}, "PBE0-D3(BJ) against ωB97M-V": {"on_each_member's_sign": {"agree": 3, "disagree": 0}, "on_each_pair's_order": {"agree": 3, "disagree": 0}, "mean_difference": -0.0733, "mean_absolute_difference_as_percent_of_the_mean_size": 1.0, "mean_absolute_difference_in_changes_between_members_as_percent_of_their_mean_size": 6.2}, "r²SCAN-D4 against ωB97M-V": {"on_each_member's_sign": {"agree": 3, "disagree": 0}, "on_each_pair's_order": {"agree": 3, "disagree": 0}, "mean_difference": -0.11, "mean_absolute_difference_as_percent_of_the_mean_size": 2.0, "mean_absolute_difference_in_changes_between_members_as_percent_of_their_mean_size": 12.1}, "B2GP-PLYP-D3(BJ) against ωB97M-V": {"on_each_member's_sign": {"agree": 3, "disagree": 0}, "on_each_pair's_order": {"agree": 3, "disagree": 0}, "mean_difference": -0.03, "mean_absolute_difference_as_percent_of_the_mean_size": 0.7, "mean_absolute_difference_in_changes_between_members_as_percent_of_their_mean_size": 3.3}}}, {"quantity": "the adiabatic ionisation energy, in eV", "methods_and_checks": ["Single points in PySCF, in a triple-zeta basis with diffuse functions (quadruple zeta for CCSD(T)), on ωB97X-D3(BJ) structures, with a shared spin–orbit shift and, unless the value is vertical, zero-point energy. A member may never have been made. Each ion has the lowest form that any start reached. Other isomers weren't searched for, and may lie lower. The check that follows covers only the members that are marked as within it. On 23 measured adiabatic ionisation energies of transition metals' compounds (small oxides, carbonyls, Cp compounds and three monofluorides), ωB97M-V is off by a mean of 0.22 eV (2.9%), which passes the limit of 5% that was set beforehand, as do its trends."], "members": [{"member": "Hf(NEt2)", "note": "In the reference determinant of CCSD(T), Hf(NEt2)⁺ is a mixture of spins (⟨S²⟩ is 0.47, against 0.00 for a pure singlet), which makes CCSD(T) less sure.", "ωB97M-V": 5.75, "PBE0-D3(BJ)": 5.72, "r²SCAN-D4": 5.7, "B2GP-PLYP-D3(BJ)": 5.66, "CCSD(T)": 5.82}, {"member": "HfCl2(NEt2)", "note": "HfCl2(NEt2)⁺ has 1 new Hf–C contact at a bonding distance (2.44 Å) and 1 new Hf–H contact at a bonding distance (2.36 Å). So this value isn't comparable with an intact ion's.", "ωB97M-V": 6.29, "PBE0-D3(BJ)": 6.28, "r²SCAN-D4": 6.31, "B2GP-PLYP-D3(BJ)": 6.26}, {"member": "HfCl3(NEt2)", "ωB97M-V": 8.32, "PBE0-D3(BJ)": 8.19, "r²SCAN-D4": 8.12, "B2GP-PLYP-D3(BJ)": 8.37}], "agreement": {"margin": 0.05, "all methods": {"on_each_member's_sign": {"agree": 3, "disagree": 0}, "on_each_pair's_order": {"agree": 3, "disagree": 0}}, "PBE0-D3(BJ) against ωB97M-V": {"on_each_member's_sign": {"agree": 3, "disagree": 0}, "on_each_pair's_order": {"agree": 3, "disagree": 0}, "mean_difference": -0.0567, "mean_absolute_difference_as_percent_of_the_mean_size": 0.8, "mean_absolute_difference_in_changes_between_members_as_percent_of_their_mean_size": 4.7}, "r²SCAN-D4 against ωB97M-V": {"on_each_member's_sign": {"agree": 3, "disagree": 0}, "on_each_pair's_order": {"agree": 3, "disagree": 0}, "mean_difference": -0.0767, "mean_absolute_difference_as_percent_of_the_mean_size": 1.3, "mean_absolute_difference_in_changes_between_members_as_percent_of_their_mean_size": 8.6}, "B2GP-PLYP-D3(BJ) against ωB97M-V": {"on_each_member's_sign": {"agree": 3, "disagree": 0}, "on_each_pair's_order": {"agree": 3, "disagree": 0}, "mean_difference": -0.0233, "mean_absolute_difference_as_percent_of_the_mean_size": 0.8, "mean_absolute_difference_in_changes_between_members_as_percent_of_their_mean_size": 5.4}}}, {"quantity": "the adiabatic electron affinity, in eV", "methods_and_checks": ["Single points in PySCF, in a triple-zeta basis with diffuse functions (quadruple zeta for CCSD(T)), on ωB97X-D3(BJ) structures, with a shared spin–orbit shift and, unless the value is vertical, zero-point energy. A member may never have been made. Each ion has the lowest form that any start reached. Other isomers weren't searched for, and may lie lower. The check that follows covers only the members that are marked as within it. On 36 measured adiabatic electron affinities of transition metals' compounds (mostly oxides and carbonyls, with only two halides), ωB97M-V is off by a mean of 0.20 eV (9.8%), which passes the limit of 12% that was set beforehand, as do its trends."], "members": [{"member": "Hf(NEt2)", "note": "The lowest form found of Hf(NEt2)⁻ doesn't hold its electron in ωB97M-V."}, {"member": "HfCl2(NEt2)", "ωB97M-V": 0.84, "PBE0-D3(BJ)": 0.7, "r²SCAN-D4": 0.62, "B2GP-PLYP-D3(BJ)": 0.84}, {"member": "HfCl3(NEt2)", "ωB97M-V": 0.64, "PBE0-D3(BJ)": 0.62, "r²SCAN-D4": 0.64, "B2GP-PLYP-D3(BJ)": 0.52}], "agreement": {"margin": 0.05, "all methods": {"on_each_member's_sign": {"agree": 2, "disagree": 0}, "on_each_pair's_order": {"agree": 0, "disagree": 0, "too_close_to_tell": 1}}, "PBE0-D3(BJ) against ωB97M-V": {"on_each_member's_sign": {"agree": 2, "disagree": 0}, "on_each_pair's_order": {"agree": 1, "disagree": 0}, "mean_difference": -0.08, "mean_absolute_difference_as_percent_of_the_mean_size": 10.8, "mean_absolute_difference_in_changes_between_members_as_percent_of_their_mean_size": 60.0}, "r²SCAN-D4 against ωB97M-V": {"on_each_member's_sign": {"agree": 2, "disagree": 0}, "on_each_pair's_order": {"agree": 0, "disagree": 0, "too_close_to_tell": 1}, "mean_difference": -0.11, "mean_absolute_difference_as_percent_of_the_mean_size": 14.9, "mean_absolute_difference_in_changes_between_members_as_percent_of_their_mean_size": 110.0}, "B2GP-PLYP-D3(BJ) against ωB97M-V": {"on_each_member's_sign": {"agree": 2, "disagree": 0}, "on_each_pair's_order": {"agree": 1, "disagree": 0}, "mean_difference": -0.06, "mean_absolute_difference_as_percent_of_the_mean_size": 8.1, "mean_absolute_difference_in_changes_between_members_as_percent_of_their_mean_size": 60.0}}}, {"quantity": "the peak of the total cross section for ionisation by electrons, in Å²", "methods_and_checks": ["The binary-encounter-Bethe (BEB) model, on PySCF's Hartree–Fock orbitals with its threshold moved to DFT's ionisation energy, or on G₀W₀'s levels from ωB97X-D3(BJ). Both have core potentials beyond Ne. On 1 measured peak cross section of a transition metal's compound, BEB on Hartree–Fock's levels is off by 0.30 Å² (2.0%), but that is too few to judge."], "members": [{"member": "Hf(NEt2)", "BEB on Hartree–Fock's levels": 19.6, "BEB on G₀W₀'s levels": 21.6}, {"member": "HfCl2(NEt2)", "BEB on Hartree–Fock's levels": 22.7, "BEB on G₀W₀'s levels": 25.7}, {"member": "HfCl3(NEt2)", "BEB on Hartree–Fock's levels": 24.7, "BEB on G₀W₀'s levels": 28.0}], "agreement": {"BEB on G₀W₀'s levels against BEB on Hartree–Fock's levels": {"on_each_member's_sign": {"agree": 3, "disagree": 0}, "on_each_pair's_order": {"agree": 3, "disagree": 0}, "mean_difference": 2.77, "mean_absolute_difference_as_percent_of_the_mean_size": 12.4, "mean_absolute_difference_in_changes_between_members_as_percent_of_their_mean_size": 25.5}}}, {"quantity": "the mean static electronic polarisability, in Å³", "methods_and_checks": ["ωB97M-V without its VV10 term, in PySCF, with all electrons in x2c-TZVPPall and diffuse functions. The polarisability is the electronic part alone, from the dipole in small static fields. The check that follows covers only the members that are marked as within it. On 16 measured polarisabilities (of hydrides, halides, three metallocenes and OsO4), ωB97M-V is off by a mean of 0.31 Å³ (3.6%), which passes the limit of 6% that was set beforehand, as do its trends."], "members": [{"member": "Hf(NEt2)", "ωB97M-V": 22.4}, {"member": "HfCl2(NEt2)", "ωB97M-V": 19.7}, {"member": "HfCl3(NEt2)", "ωB97M-V": 20.7}]}]}